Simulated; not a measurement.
{"formula": "LaInSe2", "space_group": "Amm2", "property": "orbital make-up of the electronic states", "method": {"name": "r²SCAN+rVV10, with Löwdin's projections of the states", "program": "our DFT code", "known_error": "In our tests on 61 crystals, our DFT code and VASP agreed within 0.05 eV on a centre and 1 point on a share nine times in ten, but another choice of orbitals often changes a share by 10 to 60% of itself, and typically moves a centre by 0.1 eV, or by 0.3 for an early metal's d and 0.7 for a metal's p."}, "notes": ["Our DFT code projects the states on free atoms' orbitals, made orthogonal by Löwdin's method, and our own script averages over energy, so counts and shares are approximate.", "A shell's centre is the mean energy of the middle 80% of its filled states, over all its element's atoms, and its marks are the means around their 10% and 90% points. Its count includes its share of the bonds, so a formally empty shell has one too.", "Energies are from the valence-band top, and states are counted down to −12 eV, or −17 for La 5d, In 5s, In 5p and Se 4p. A shell may have gaps between its marks, so its centre is a mean and needn't be a level. Weight in a distant band can pull a mark far out, and the centre too.", "The shares of the highest filled and the lowest empty state are means over any states that are degenerate with them. Those within 0.3 eV can differ, since a flatter band nearby can outweigh that state.", "The rest of the states lies in shells that aren't named, such as most elements' outer s, or in no orbital, as between the atoms. Most metals' empty p shells aren't projected on, so their neighbours' counts and shares take in part of that weight.", "The d shell of La is wide enough to take in part of the neighbours' states, so its weight in the filled states can be too high.", "The f shell of La is empty in the free atom, so its count is mixed in from other states, and its weight in the filled states depends much on the projection.", "r²SCAN puts the empty f levels of La too low, so their share of the lowest empty states can be too high.", "These states are calculated without spin–orbit coupling, which would split In 5p and Se 4p."], "caution": "The crystal's structure or ground state is in some doubt; see the notes after the results.", "structure": {"cell": {"a": 4.424, "b": 4.167, "c": 11.365}, "sites": [["La", "2a", 0, 0, 0], ["In", "2b", 0.5, 0, 0.2112], ["Se", "2a", 0, 0, 0.7139], ["Se", "2b", 0.5, 0, 0.4428]], "relaxed_in": "r²SCAN+rVV10", "starting_structure": "a calculated one from the Alexandria database"}, "values": {"filled_shells": {"La 5d": {"electrons_per_atom": 1.9, "centre_eV": null, "lower_mark_eV": null, "upper_mark_eV": -1.5}, "La 4f": {"electrons_per_atom": 0.2, "centre_eV": -2.41, "lower_mark_eV": -4.3, "upper_mark_eV": -0.8}, "In 5s": {"electrons_per_atom": 1.4, "centre_eV": -4.97, "lower_mark_eV": -8.1, "upper_mark_eV": -1.1}, "In 5p": {"electrons_per_atom": 1.4, "centre_eV": null, "lower_mark_eV": null, "upper_mark_eV": -1.4}, "Se 4p": {"electrons_per_atom": 4.5, "centre_eV": -3.66, "lower_mark_eV": -5.6, "upper_mark_eV": -2.2}}, "shares_within_0.3_eV_of_the_valence_band_top_percent": {"Se 4p": 36, "In 5p": 23, "La 5d": 16, "In 5s": 12, "La 4f": 9, "the rest": 5}, "shares_within_0.3_eV_of_the_conduction_band_bottom_percent": {"La 5d": 53, "La 4f": 16, "Se 4p": 11, "In 5s": 9, "In 5p": 2, "the rest": 9}, "shares_of_the_highest_filled_state_percent": {"Se 4p": 32, "In 5p": 31, "La 5d": 13, "La 4f": 11, "In 5s": 7, "the rest": 5}, "shares_of_the_lowest_empty_state_percent": {"La 5d": 55, "In 5s": 13, "La 4f": 12, "Se 4p": 10, "In 5p": 1, "the rest": 9}}, "ground_state": {"method": "r²SCAN+rVV10", "program": "our DFT code", "energy_above_hull_meV_per_atom": 22, "magnetic_order": "none"}, "notes_on_the_results": {"notes": ["Part of La 5d lies far down, among the s bands, which pull its lower mark down to −10.6 eV, and can pull its centre too, which comes out at −3.93 eV, so neither is given as a value.", "Part of In 5p lies far down, among the s bands, which pull its lower mark down to −13.6 eV, and can pull its centre too, which comes out at −5.00 eV, so neither is given as a value.", "The remaining notes are on the crystal's structure and ground state.", "In r²SCAN+rVV10, a gap as narrow as this crystal's is often half the real one, or less."]}, "run_times": {"this_property": ["Our DFT code, r²SCAN+rVV10 single point with density of states (4 atoms, 448 k-points, 2,548-point k-mesh for the density of states): 18 s on 16 vCPUs (AMD EPYC)."]}}